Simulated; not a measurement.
{"formula": "Bi2TiO5", "space_group": "C2/c", "property": "infrared spectrum", "method": {"name": "r²SCAN, from the harmonic vibrations at Γ and the Born charges", "program": "dft", "known_error": "In our tests of r²SCAN on 200 measured infrared and Raman lines of 41 crystals, half of the frequencies were within 1.6% and nine in ten within 7%, soft ones worst, but no intensity was compared with a measurement."}, "notes": ["By symmetry, the optical modes are 24Ag + 24Bg, seen in Raman spectra alone; and 23Au + 22Bu, seen in infrared spectra alone.", "Only a few kinds of bond are examined in naming a mode's motion, so it may also stretch others.", "The lines are at their harmonic, transverse frequencies. Stability away from Γ wasn't calculated. Intensities are areas, averaged over directions and for a mole of the formula as it's written. A relative one has the largest as 100, and is null where symmetry forbids the line. Brackets give the direction of the field that is absorbed. Only the main shares of the kinetic energy are given.", "The values leave out spin–orbit coupling.", "The remaining notes are on the crystal's structure and ground state.", "With spin–orbit coupling a gap in r²SCAN is usually too narrow, so it needn't be nearer the real one than the gap without."], "caution": "Some of these results are doubtful; see the notes after them.", "structure": {"cell": {"a": 15.496, "b": 7.075, "c": 11.211, "beta": 122.57}, "sites": [["Bi", "8f", 0.0436, 0.2432, 0.4905], ["Bi", "8f", 0.1399, 0.1186, 0.845], ["Ti", "8f", 0.1855, 0.4034, 0.3132], ["O", "8f", 0.0255, 0.0943, 0.9123], ["O", "8f", 0.0891, 0.5156, 0.1498], ["O", "8f", 0.1258, 0.188, 0.3228], ["O", "8f", 0.1924, 0.1357, 0.6713], ["O", "8f", 0.2101, 0.4428, 0.9583]], "relaxed_in": "r²SCAN", "starting_structure": "a calculated one from the Alexandria database"}, "values": {"infrared_active_lines": 45, "strongest_line_cm-1": 456, "its_intensity_km_per_mol": 1638, "total_intensity_km_per_mol": 10358, "highest_polar_longitudinal_frequency_cm-1": 818, "lines": [{"frequency_cm-1": 32, "symmetry": "Bu (⊥ b)", "relative_intensity": 2, "raman_active": false, "kinetic_energy": "Bi 76%, O 22%"}, {"frequency_cm-1": 47, "symmetry": "Au (∥ b)", "relative_intensity": 7, "raman_active": false, "kinetic_energy": "Bi 81%, O 15%"}, {"frequency_cm-1": 48, "symmetry": "Bu (⊥ b)", "relative_intensity": 2, "raman_active": false, "kinetic_energy": "Bi 87%"}, {"frequency_cm-1": 54, "symmetry": "Ag", "relative_intensity": null, "raman_active": true, "kinetic_energy": "Bi 53%, O 34%"}, {"frequency_cm-1": 55, "symmetry": "Bg", "relative_intensity": null, "raman_active": true, "kinetic_energy": "Bi 85%"}, {"frequency_cm-1": 58, "symmetry": "Au (∥ b)", "relative_intensity": 0, "raman_active": false, "kinetic_energy": "Bi 88%"}, {"frequency_cm-1": 65, "symmetry": "Ag", "relative_intensity": null, "raman_active": true, "kinetic_energy": "Bi 88%"}, {"frequency_cm-1": 65, "symmetry": "Au (∥ b)", "relative_intensity": 0, "raman_active": false, "kinetic_energy": "Bi 93%"}, {"frequency_cm-1": 65, "symmetry": "Bg", "relative_intensity": null, "raman_active": true, "kinetic_energy": "Bi 90%"}, {"frequency_cm-1": 72, "symmetry": "Bu (⊥ b)", "relative_intensity": 0, "raman_active": false, "kinetic_energy": "Bi 89%"}, {"frequency_cm-1": 74, "symmetry": "Ag", "relative_intensity": null, "raman_active": true, "kinetic_energy": "Bi 87%"}, {"frequency_cm-1": 81, "symmetry": "Bg", "relative_intensity": null, "raman_active": true, "kinetic_energy": "Bi 91%"}, {"frequency_cm-1": 88, "symmetry": "Ag", "relative_intensity": null, "raman_active": true, "kinetic_energy": "Bi 88%"}, {"frequency_cm-1": 90, "symmetry": "Bg", "relative_intensity": null, "raman_active": true, "kinetic_energy": "Bi 93%"}, {"frequency_cm-1": 92, "symmetry": "Au (∥ b)", "relative_intensity": 3, "raman_active": false, "kinetic_energy": "O 52%, Bi 45%"}, {"frequency_cm-1": 94, "symmetry": "Bg", "relative_intensity": null, "raman_active": true, "kinetic_energy": "Bi 68%, O 21%"}, {"frequency_cm-1": 100, "symmetry": "Ag", "relative_intensity": null, "raman_active": true, "kinetic_energy": "Bi 91%"}, {"frequency_cm-1": 103, "symmetry": "Au (∥ b)", "relative_intensity": 1, "raman_active": false, "kinetic_energy": "O 48%, Bi 29%, Ti 23%"}, {"frequency_cm-1": 105, "symmetry": "Ag", "relative_intensity": null, "raman_active": true, "kinetic_energy": "Bi 45%, O 39%, Ti 17%"}, {"frequency_cm-1": 108, "symmetry": "Bu (⊥ b)", "relative_intensity": 10, "raman_active": false, "kinetic_energy": "O 72%, Ti 15%"}, {"frequency_cm-1": 110, "symmetry": "Bg", "relative_intensity": null, "raman_active": true, "kinetic_energy": "O 74%"}, {"frequency_cm-1": 116, "symmetry": "Au (∥ b)", "relative_intensity": 14, "raman_active": false, "kinetic_energy": "O 60%, Bi 26%"}, {"frequency_cm-1": 123, "symmetry": "Bu (⊥ b)", "relative_intensity": 0, "raman_active": false, "kinetic_energy": "Bi 55%, O 43%"}, {"frequency_cm-1": 124, "symmetry": "Bg", "relative_intensity": null, "raman_active": true, "kinetic_energy": "Bi 52%, O 34%"}, {"frequency_cm-1": 127, "symmetry": "Bg", "relative_intensity": null, "raman_active": true, "kinetic_energy": "O 53%, Bi 35%"}, {"frequency_cm-1": 129, "symmetry": "Ag", "relative_intensity": null, "raman_active": true, "kinetic_energy": "O 67%, Bi 32%"}, {"frequency_cm-1": 133, "symmetry": "Au (∥ b)", "relative_intensity": 5, "raman_active": false, "kinetic_energy": "Bi 75%, O 24%"}, {"frequency_cm-1": 134, "symmetry": "Ag", "relative_intensity": null, "raman_active": true, "kinetic_energy": "Bi 55%, O 34%"}, {"frequency_cm-1": 140, "symmetry": "Bu (⊥ b)", "relative_intensity": 11, "raman_active": false, "kinetic_energy": "O 56%, Bi 24%, Ti 20%"}, {"frequency_cm-1": 150, "symmetry": "Bu (⊥ b)", "relative_intensity": 24, "raman_active": false, "kinetic_energy": "O 64%, Bi 30%"}, {"frequency_cm-1": 153, "symmetry": "Ag", "relative_intensity": null, "raman_active": true, "kinetic_energy": "O 86%", "motion": "turns TiO₄ groups"}, {"frequency_cm-1": 154, "symmetry": "Au (∥ b)", "relative_intensity": 0, "raman_active": false, "kinetic_energy": "O 71%, Bi 25%"}, {"frequency_cm-1": 159, "symmetry": "Au (∥ b)", "relative_intensity": 7, "raman_active": false, "kinetic_energy": "O 72%, Ti 20%"}, {"frequency_cm-1": 160, "symmetry": "Bg", "relative_intensity": null, "raman_active": true, "kinetic_energy": "O 82%", "motion": "turns TiO₄ groups"}, {"frequency_cm-1": 174, "symmetry": "Ag", "relative_intensity": null, "raman_active": true, "kinetic_energy": "O 69%, Ti 20%"}, {"frequency_cm-1": 177, "symmetry": "Bg", "relative_intensity": null, "raman_active": true, "kinetic_energy": "O 67%, Bi 27%"}, {"frequency_cm-1": 178, "symmetry": "Bu (⊥ b)", "relative_intensity": 28, "raman_active": false, "kinetic_energy": "O 60%, Bi 21%, Ti 18%"}, {"frequency_cm-1": 187, "symmetry": "Bu (⊥ b)", "relative_intensity": 3, "raman_active": false, "kinetic_energy": "O 83%", "motion": "stretches Bi–O"}, {"frequency_cm-1": 196, "symmetry": "Bu (⊥ b)", "relative_intensity": 11, "raman_active": false, "kinetic_energy": "O 68%, Bi 17%, Ti 15%"}, {"frequency_cm-1": 196, "symmetry": "Au (∥ b)", "relative_intensity": 3, "raman_active": false, "kinetic_energy": "O 77%, Bi 19%"}, {"frequency_cm-1": 199, "symmetry": "Ag", "relative_intensity": null, "raman_active": true, "kinetic_energy": "O 71%, Ti 22%"}, {"frequency_cm-1": 207, "symmetry": "Bg", "relative_intensity": null, "raman_active": true, "kinetic_energy": "O 88%"}, {"frequency_cm-1": 221, "symmetry": "Ag", "relative_intensity": null, "raman_active": true, "kinetic_energy": "O 74%, Ti 16%", "motion": "stretches Bi–O"}, {"frequency_cm-1": 222, "symmetry": "Au (∥ b)", "relative_intensity": 15, "raman_active": false, "kinetic_energy": "O 67%, Ti 21%"}, {"frequency_cm-1": 223, "symmetry": "Bg", "relative_intensity": null, "raman_active": true, "kinetic_energy": "O 51%, Ti 33%, Bi 16%", "motion": "shifts TiO₄ groups"}, {"frequency_cm-1": 227, "symmetry": "Bu (⊥ b)", "relative_intensity": 13, "raman_active": false, "kinetic_energy": "O 94%"}, {"frequency_cm-1": 239, "symmetry": "Au (∥ b)", "relative_intensity": 0, "raman_active": false, "kinetic_energy": "O 84%"}, {"frequency_cm-1": 243, "symmetry": "Bg", "relative_intensity": null, "raman_active": true, "kinetic_energy": "O 77%, Ti 18%"}, {"frequency_cm-1": 250, "symmetry": "Bu (⊥ b)", "relative_intensity": 0, "raman_active": false, "kinetic_energy": "O 96%"}, {"frequency_cm-1": 251, "symmetry": "Au (∥ b)", "relative_intensity": 16, "raman_active": false, "kinetic_energy": "O 96%"}, {"frequency_cm-1": 266, "symmetry": "Ag", "relative_intensity": null, "raman_active": true, "kinetic_energy": "O 95%"}, {"frequency_cm-1": 272, "symmetry": "Ag", "relative_intensity": null, "raman_active": true, "kinetic_energy": "O 81%, Ti 17%", "motion": "bends TiO₄ groups"}, {"frequency_cm-1": 275, "symmetry": "Au (∥ b)", "relative_intensity": 0, "raman_active": false, "kinetic_energy": "O 83%"}, {"frequency_cm-1": 284, "symmetry": "Bu (⊥ b)", "relative_intensity": 11, "raman_active": false, "kinetic_energy": "O 73%, Ti 26%", "motion": "bends TiO₄ groups"}, {"frequency_cm-1": 290, "symmetry": "Bg", "relative_intensity": null, "raman_active": true, "kinetic_energy": "O 97%", "motion": "stretches Bi–O"}, {"frequency_cm-1": 298, "symmetry": "Au (∥ b)", "relative_intensity": 1, "raman_active": false, "kinetic_energy": "O 85%", "motion": "bends TiO₄ groups"}, {"frequency_cm-1": 310, "symmetry": "Bu (⊥ b)", "relative_intensity": 9, "raman_active": false, "kinetic_energy": "O 83%, Ti 15%", "motion": "bends TiO₄ groups"}, {"frequency_cm-1": 311, "symmetry": "Bg", "relative_intensity": null, "raman_active": true, "kinetic_energy": "O 94%", "motion": "bends TiO₄ groups"}, {"frequency_cm-1": 312, "symmetry": "Ag", "relative_intensity": null, "raman_active": true, "kinetic_energy": "O 91%", "motion": "stretches Bi–O"}, {"frequency_cm-1": 320, "symmetry": "Ag", "relative_intensity": null, "raman_active": true, "kinetic_energy": "O 92%", "motion": "bends TiO₄ groups"}, {"frequency_cm-1": 326, "symmetry": "Au (∥ b)", "relative_intensity": 0, "raman_active": false, "kinetic_energy": "O 87%", "motion": "bends TiO₄ groups"}, {"frequency_cm-1": 329, "symmetry": "Bg", "relative_intensity": null, "raman_active": true, "kinetic_energy": "O 80%, Ti 17%"}, {"frequency_cm-1": 339, "symmetry": "Ag", "relative_intensity": null, "raman_active": true, "kinetic_energy": "O 75%, Ti 23%", "motion": "bends TiO₄ groups"}, {"frequency_cm-1": 346, "symmetry": "Bu (⊥ b)", "relative_intensity": 3, "raman_active": false, "kinetic_energy": "O 87%", "motion": "bends TiO₄ groups"}, {"frequency_cm-1": 359, "symmetry": "Bg", "relative_intensity": null, "raman_active": true, "kinetic_energy": "O 89%", "motion": "bends TiO₄ groups"}, {"frequency_cm-1": 362, "symmetry": "Ag", "relative_intensity": null, "raman_active": true, "kinetic_energy": "O 87%", "motion": "bends TiO₄ groups"}, {"frequency_cm-1": 365, "symmetry": "Bg", "relative_intensity": null, "raman_active": true, "kinetic_energy": "O 80%, Ti 18%", "motion": "bends TiO₄ groups"}, {"frequency_cm-1": 371, "symmetry": "Bg", "relative_intensity": null, "raman_active": true, "kinetic_energy": "O 80%, Ti 17%", "motion": "bends TiO₄ groups"}, {"frequency_cm-1": 374, "symmetry": "Au (∥ b)", "relative_intensity": 0, "raman_active": false, "kinetic_energy": "O 76%, Ti 21%", "motion": "bends TiO₄ groups"}, {"frequency_cm-1": 382, "symmetry": "Ag", "relative_intensity": null, "raman_active": true, "kinetic_energy": "O 79%, Ti 18%", "motion": "bends TiO₄ groups"}, {"frequency_cm-1": 389, "symmetry": "Bu (⊥ b)", "relative_intensity": 3, "raman_active": false, "kinetic_energy": "O 81%, Ti 16%", "motion": "bends TiO₄ groups"}, {"frequency_cm-1": 397, "symmetry": "Bu (⊥ b)", "relative_intensity": 0, "raman_active": false, "kinetic_energy": "O 83%", "motion": "stretches Bi–O"}, {"frequency_cm-1": 425, "symmetry": "Au (∥ b)", "relative_intensity": 0, "raman_active": false, "kinetic_energy": "O 80%, Ti 16%", "motion": "bends TiO₄ groups"}, {"frequency_cm-1": 456, "symmetry": "Bu (⊥ b)", "relative_intensity": 100, "raman_active": false, "kinetic_energy": "O 83%", "motion": "stretches Bi–O"}, {"frequency_cm-1": 483, "symmetry": "Bg", "relative_intensity": null, "raman_active": true, "kinetic_energy": "O 89%", "motion": "stretches Bi–O"}, {"frequency_cm-1": 493, "symmetry": "Au (∥ b)", "relative_intensity": 36, "raman_active": false, "kinetic_energy": "O 89%", "motion": "stretches Bi–O"}, {"frequency_cm-1": 508, "symmetry": "Ag", "relative_intensity": null, "raman_active": true, "kinetic_energy": "O 94%", "motion": "stretches Bi–O"}, {"frequency_cm-1": 638, "symmetry": "Bu (⊥ b)", "relative_intensity": 83, "raman_active": false, "kinetic_energy": "O 65%, Ti 35%", "motion": "stretches Ti–O antisymmetrically"}, {"frequency_cm-1": 646, "symmetry": "Ag", "relative_intensity": null, "raman_active": true, "kinetic_energy": "O 64%, Ti 36%", "motion": "stretches Ti–O antisymmetrically"}, {"frequency_cm-1": 650, "symmetry": "Au (∥ b)", "relative_intensity": 6, "raman_active": false, "kinetic_energy": "O 62%, Ti 37%", "motion": "stretches Ti–O antisymmetrically"}, {"frequency_cm-1": 653, "symmetry": "Bg", "relative_intensity": null, "raman_active": true, "kinetic_energy": "O 66%, Ti 34%", "motion": "stretches Ti–O antisymmetrically"}, {"frequency_cm-1": 657, "symmetry": "Ag", "relative_intensity": null, "raman_active": true, "kinetic_energy": "O 66%, Ti 33%", "motion": "stretches Ti–O antisymmetrically"}, {"frequency_cm-1": 662, "symmetry": "Bu (⊥ b)", "relative_intensity": 30, "raman_active": false, "kinetic_energy": "O 67%, Ti 33%", "motion": "stretches Ti–O antisymmetrically"}, {"frequency_cm-1": 674, "symmetry": "Au (∥ b)", "relative_intensity": 4, "raman_active": false, "kinetic_energy": "O 69%, Ti 31%", "motion": "stretches Ti–O antisymmetrically"}, {"frequency_cm-1": 700, "symmetry": "Au (∥ b)", "relative_intensity": 94, "raman_active": false, "kinetic_energy": "O 74%, Ti 25%", "motion": "stretches Ti–O antisymmetrically"}, {"frequency_cm-1": 701, "symmetry": "Ag", "relative_intensity": null, "raman_active": true, "kinetic_energy": "O 70%, Ti 29%", "motion": "stretches Ti–O antisymmetrically"}, {"frequency_cm-1": 703, "symmetry": "Bu (⊥ b)", "relative_intensity": 74, "raman_active": false, "kinetic_energy": "O 74%, Ti 25%", "motion": "stretches Ti–O antisymmetrically"}, {"frequency_cm-1": 719, "symmetry": "Bg", "relative_intensity": null, "raman_active": true, "kinetic_energy": "O 74%, Ti 26%", "motion": "stretches Ti–O antisymmetrically"}, {"frequency_cm-1": 744, "symmetry": "Bg", "relative_intensity": null, "raman_active": true, "kinetic_energy": "O 71%, Ti 28%", "motion": "stretches Ti–O antisymmetrically"}, {"frequency_cm-1": 777, "symmetry": "Bu (⊥ b)", "relative_intensity": 0, "raman_active": false, "kinetic_energy": "O 99%", "motion": "stretches Ti–O symmetrically"}, {"frequency_cm-1": 783, "symmetry": "Bg", "relative_intensity": null, "raman_active": true, "kinetic_energy": "O 98%", "motion": "stretches Ti–O symmetrically"}, {"frequency_cm-1": 787, "symmetry": "Au (∥ b)", "relative_intensity": 0, "raman_active": false, "kinetic_energy": "O 99%", "motion": "stretches Ti–O symmetrically"}, {"frequency_cm-1": 791, "symmetry": "Ag", "relative_intensity": null, "raman_active": true, "kinetic_energy": "O 99%", "motion": "stretches Ti–O symmetrically"}]}, "ground_state": {"method": "r²SCAN", "program": "dft", "energy_above_hull_meV_per_atom": 62, "magnetic_order": "none"}, "notes_on_the_results": {"notes": ["The second strongest line, at 700 cm⁻¹, is 94% as strong as the strongest, so a small error could make them change places.", "The Born charges, as means over directions and each element's atoms, are 4.59 for Bi, 4.24 for Ti and −2.68 for O. A line's dipole needn't follow from the mean Born charges, since their principal values run from −4.97 to −0.80 for O.", "The remaining notes are on the crystal's structure and ground state.", "Another structure of this formula, one from the Materials Project in space group Cmc2_1, lies 49 meV per atom below the crystal.", "The ground state's band edges weren't searched for again with spin–orbit coupling, so its gap with that may be too wide.", "Without spin–orbit coupling, a wide gap in r²SCAN of an oxide of Bi is typically within about 10% of the measured edge of absorption."]}, "run_times": {"this_property": ["r²SCAN DFPT Γ-point phonons, permittivity and Born charges with their ground state (32 atoms, 24 k-points, further k-points of its own for the field's response): 62 s on 16 vCPUs (AMD EPYC).", "r²SCAN DFPT Γ-point phonons with their ground state (32 atoms, 72 k-points): 1.9 min on 16 vCPUs (AMD EPYC).", "Together these used 48 vCPU-minutes."]}}